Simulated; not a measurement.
{"formula": "Sr3(PO4)2", "space_group": "R-3m", "property": "relaxed structure and ground state", "method": {"name": "RPBE", "program": "dft", "in_general": "The crystal is relaxed with density functional theory in a plane-wave PAW code, using RPBE, a GGA functional, with spin. DFT starts from a learned potential's guess (PET-MAD or PET-OMat) where that lies near the starting structure, and from the starting structure too where the guess goes far. A few collinear magnetic orders are tried wherever a moment survives, and the relaxation keeps the starting symmetry unless such an order lowers it. All this is at 0 K, for perfectly ordered crystals, without zero-point energy, spin–orbit coupling, a Hubbard U or long-range dispersion forces."}, "values": {"volume_Å3_per_atom": 13.89, "density_g_per_cm3": 4.16, "formation_energy_eV_per_atom": -2.699, "band_gap_eV": 5.29, "least_direct_gap_eV": 5.5, "magnetic_order": "none"}, "structure": {"cell": {"a": 5.542, "c": 20.37}, "sites": [["Sr", "3a", 0, 0, 0], ["Sr", "6c", 0, 0, 0.2096], ["P", "6c", 0, 0, 0.406], ["O", "6c", 0, 0, 0.3299], ["O", "18h", 0.1544, 0.8456, 0.568]], "relaxed_in": "RPBE", "starting_structure": "a measured one from the Crystallography Open Database", "before_relaxation": {"space_group": "R-3m", "cell": {"a": 5.388, "c": 19.786}, "sites": [["Sr", "3a", 0, 0, 0], ["Sr", "6c", 0, 0, 0.2067], ["P", "6c", 0, 0, 0.4065], ["O", "6c", 0, 0, 0.3284], ["O", "18h", 0.1562, 0.8438, 0.5669]]}}, "measured": ["Measured at 300 K: a = 5.388 Å and c = 19.786 Å (Ji et al., The Journal of Physical Chemistry C, 2015; COD 1529463). The relaxed volume is 8.9% larger. In the measured cell, the relaxed fractional coordinates put every atom within 0.06 Å of its measured place."], "notes_on_the_results": {"notes": ["Relaxed Sr₃(PO₄)₂: space group R-3m, 13 atoms in the primitive cell, 13.89 Å³ per atom, 4.16 g/cm³", "Neighbours: Sr1 has 12 O (6 at 2.64 and 6 at 3.20 Å). Sr2 has 10 O (1 at 2.45, 6 at 2.82 and 3 at 2.84 Å). P has 4 O (1 at 1.55 and 3 at 1.57 Å). O1 has 1 P at 1.55 Å and 4 Sr (1 at 2.45 and 3 at 3.20 Å). O2 has 1 P at 1.57 Å and 4 Sr (1 at 2.64, 2 at 2.82 and 1 at 2.84 Å). The shortest Sr–P distance is 3.36 Å and Sr–Sr 3.65 Å.", "Formation energy: −2.699 eV per atom, from fcc Sr (space group Fm-3m, ferromagnetic in RPBE, unlike the real metal), black P (space group Cmce; measured enthalpies usually start from red P or else from white P, which lies higher) and O₂ molecules.", "Magnetism: no moments survive from a start with parallel spins.", "Band gap (RPBE): 5.29 eV, indirect, from the zone-boundary point k = (0, 0, 1.5) to Γ. The least direct gap is 5.50 eV, at Γ. Here k is in the reciprocal axes of the conventional cell."]}, "run_times": {"this_calculation": ["RPBE single point, 2 runs (13 atoms): 6 s (108 k-points, spin-polarised) and 6 s (245 k-points) on 4 vCPUs (AMD EPYC).", "RPBE relaxation (13 atoms, 108 k-points, 7 steps): 8 s on 4 vCPUs (AMD EPYC).", "RPBE single point with band energies, 2 runs (13 atoms, 4×4×4 k-mesh): 6 s (bands at 51 k-points) and 6 s (bands at 17 k-points) on 4 vCPUs (AMD EPYC).", "Together these used 2.1 vCPU-minutes."]}}